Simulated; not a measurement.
{"formula": "Cu0.625Ag0.375AlTe2", "space_group": "I-42d", "property": "random alloy", "of": {"alloy": "Cu1-xAgxAlTe2", "x": 0.375}, "method": {"name": "r²SCAN+rVV10 on a special quasirandom cell of 96 atoms, at 0 K and without the entropy of mixing; the gap is HSE06's without spin–orbit coupling, self-consistent on one k-point, plus what a dense mesh adds in the end members, and with degenerate band edges averaged", "program": "The DFT code, and icet 4.0 for the arrangement", "known_error": "In our tests on 14 alloys of tetrahedral semiconductors, the gap (with spin–orbit coupling, where that was calculated) was on average 0.2 eV narrower than the measured one (mostly at low temperature); outside the nitrides the bowing was on average 0.1 eV off, and usually too small; and six alloys' interaction parameters lay on average 0.03 eV from those fitted to phase diagrams, usually above."}, "notes": ["A point with no name holds a band edge of an end member, and in the alloy may lie on a valley's slope.", "The gap with spin–orbit coupling is HSE06's, less the 0.15 eV that the coupling takes from the end members' gaps in r²SCAN+rVV10, in proportion.", "The distances are means over each shared site's 4 nearest atoms.", "The formation energy is relative to fcc Cu, fcc Ag, fcc Al and trigonal Te.", "Coordinates of k are in the reciprocal axes of the conventional cell."], "values": {"band_gap_eV": 2.17, "band_gap_with_spin_orbit_eV": 2.02, "gap_type": "direct", "valence_top_at": "Γ", "conduction_bottom_at": "Γ", "gaps_to_the_conduction_edge_at_other_points_eV": {"zone-boundary point k = (0.5, 0.5, 0)": 2.42, "near k = (0.06, 0, 1)": 2.55}, "bowing_at_this_x_eV": 0.18, "end_members_gaps_in_this_structure_eV": {"CuAlTe2": 2.27, "AgAlTe2": 2.12}, "mixing_energy_meV_per_atom": 5.6, "interaction_parameter_eV_per_shared_site": 0.096, "formation_energy_eV_per_atom": -0.392, "density_g_per_cm3": 5.34, "volume_Å3_per_atom": 28.19, "volume_above_vegards_law_percent": -0.1, "mean_nearest_neighbour_distances_Å": {"Cu–Te": 2.58, "Ag–Te": 2.75}}, "structure": {"cell": {"a": 6.121, "c": 12.039}, "sites": [[{"Cu": 0.625, "Ag": 0.375}, "4a", 0, 0, 0], ["Al", "4b", 0, 0, 0.5], ["Te", "8d", 0.252, 0.25, 0.125]], "relaxed_in": "r²SCAN+rVV10", "starting_structure": "one between the relaxed CuAlTe2 and AgAlTe2, both begun in the structure of CuAlTe2, which is a calculated one from the Materials Project"}, "ground_state": {"method": "r²SCAN+rVV10", "program": "dft", "energy_above_hull_meV_per_atom": 6}, "notes_on_the_results": {"notes": ["The structure is the supercell's average, in CuAlTe2's symmetry, and the atoms lie up to 0.20 Å from its sites. A learned potential took the relaxation's first steps, and DFT finished it."]}, "run_times": {"this_property": ["r²SCAN+rVV10 single point, 4 runs (8 atoms): from 4 s (32 k-points) to 13 s (96 k-points) on 4 vCPUs (AMD EPYC), summing to 31 s.", "r²SCAN+rVV10 relaxation (8 atoms, 75 k-points, 5 steps): 21 s on 4 vCPUs (AMD EPYC).", "r²SCAN+rVV10 single point with band energies, 2 runs (8 atoms, 75 k-points): 8 s (bands at 30 k-points) and 10 s (bands at 49 k-points) on 4 vCPUs (AMD EPYC).", "r²SCAN+rVV10+SOC single point with band energies (8 atoms, 32 k-points, bands at 9 k-points): 31 s on 4 vCPUs (AMD EPYC).", "r²SCAN+rVV10+SOC single point with band energies (8 atoms, 32 k-points, with a search for the band edges over many further k-points): 13 s on 16 vCPUs (AMD EPYC).", "The learned potential PET-MAD, first guess at the structure, which DFT may not use (8 atoms): 13 s on 4 vCPUs (AMD EPYC).", "r²SCAN+rVV10 single point, 4 runs (8 atoms): from 9 s (36 k-points, spin-polarised) to 30 s (96 k-points) on 4 vCPUs (Intel Xeon), summing to 72 s.", "r²SCAN+rVV10 relaxation, 2 runs (8 atoms): 11 s (32 k-points, 4 steps) and 27 s (36 k-points, 5 steps) on 4 vCPUs (Intel Xeon).", "r²SCAN+rVV10 relaxation (96 atoms, 2×2×2 k-mesh, 5 steps): 4.6 min on 16 vCPUs (Intel Xeon).", "r²SCAN+rVV10 single point with band energies, 4 runs (8 atoms): from 5 s (36 k-points, bands at 3 k-points) to 18 s (12 k-points, bands at 4 k-points) on 4 vCPUs (Intel Xeon), summing to 54 s.", "r²SCAN+rVV10 single point with band energies (96 atoms, 1 k-point, bands at 7 k-points): 95 s on 16 vCPUs (Intel Xeon).", "The learned potential PET-MAD, relaxations of the shaken end members, with the choice of their supercell (96 atoms): 33 s on 4 vCPUs (Intel Xeon).", "HSE06 single point with band energies, 4 runs (8 atoms, bands at 4 k-points): from 24 s (12 k-points) to 61 s (75 k-points) on 16 vCPUs (Intel Xeon), summing to 2.9 min.", "icet and the learned potential PET-MAD, search for a special quasirandom structure, and its relaxation to start DFT from (96 atoms): 2.3 min on 4 vCPUs (AMD EPYC).", "r²SCAN+rVV10+SOC single point with band energies, 2 runs (8 atoms, 12 k-points, bands at 4 k-points): 50 to 53 s each on 4 vCPUs (Intel Xeon).", "HSE06 single point with unfolded bands (96 atoms, 1 k-point, bands at 3 k-points): 1.7 h on 32 vCPUs (Intel Xeon).", "Together these used 57 vCPU-hours.", "Of these, the runs added for a random alloy's supercell (methods run: r²SCAN+rVV10, a learned potential, HSE06, r²SCAN+rVV10+SOC) used 57 vCPU-hours.", "A calculation may also rest on runs that weren't added for it.", "Its runs, timed or not, include those on its pure end members."]}}